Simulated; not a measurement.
{"formula": "Pb2MnAlO2(BO3)2", "space_group": "P2_1/c", "property": "Bader charges", "method": {"name": "r²SCAN+U (U = 1.7 eV on Mn), with Bader's analysis of the density", "program": "our DFT code", "known_error": "In our tests on over 100 crystals, our DFT code's and VASP's mean charges of an element differed by 0.01 e in the median, and by about 0.3 e at most, in perchlorates, where our DFT code's match a calculation with all the electrons."}, "notes": ["Sites are numbered by element in the order of the structure's list, and are given only where an element's atoms differ by 0.05 e or more.", "A Bader charge is not an oxidation state: in a salt it's usually smaller, and in an alloy it also counts how the atoms share the space.", "Our own script averages the atoms' charges, and gives any maximum of the density on a bond between two like atoms of a non-metal or metalloid to those atoms.", "The values leave out spin–orbit coupling.", "The remaining notes are on the crystal's structure and ground state.", "In our tests on oxides, the gap in r²SCAN with a U missed measured ones by 0.5 eV on average, and was about as often too wide as too narrow.", "r²SCAN+U can choose the wrong magnetic order, or give one to a crystal that really has none."], "values": {"mean_charges_e": {"Pb": 1.39, "Mn": 1.86, "Al": 2.6, "B": 2.4, "O": -1.51}, "charges_of_unlike_sites_e": {"O1": -1.35, "O2": -1.46, "O3": -1.58, "O4": -1.63}, "mean_basin_volumes_Å3": {"Pb": 23.5, "Mn": 8.0, "Al": 3.3, "B": 1.7, "O": 13.5}}, "structure": {"cell": {"a": 5.922, "b": 6.993, "c": 9.924, "beta": 124.27}, "sites": [["Pb", "4e", 0.094, 0.0668, 0.3593], ["Mn", "2a", 0, 0, 0], ["Al", "2b", 0.5, 0, 0], ["B", "4e", 0.5025, 0.7195, 0.2377], ["O", "4e", 0.1484, 0.098, 0.8897], ["O", "4e", 0.2242, 0.1694, 0.1868], ["O", "4e", 0.3685, 0.6653, 0.3092], ["O", "4e", 0.3753, 0.6825, 0.5941]], "relaxed_in": "r²SCAN+U (U = 1.7 eV on Mn)", "starting_structure": "a calculated one from the Materials Project"}, "ground_state": {"method": "r²SCAN+U", "program": "our DFT code", "energy_above_hull_meV_per_atom": 0, "magnetic_order": "ferromagnetic"}, "run_times": {"this_property": ["Our DFT code, r²SCAN+U single point with Bader charges (28 atoms, 128 k-points, spin-polarised): 1.8 min on 16 vCPUs (Intel Xeon)."]}}